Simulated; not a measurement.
{"formula": "Ni3S4", "space_group": "Fd-3m", "property": "vacancy", "of": {"defect": "S vacancy", "charge": 0}, "method": {"name": "r²SCAN supercell, relaxed in a fixed cell", "program": "dft", "known_error": "In 25 pure metals the vacancy's energy was 0.3 eV from the measured one on average and up to 1.1 eV off; no alloy or metallic compound was checked, and of magnetic compounds only two oxides, whose O vacancies were 0.3 and 0.9 eV too high."}, "notes": ["It is in a ferrimagnetic supercell of 56 atoms that repeats every 9.4 Å.", "In the compound the chemical potential of S is at most its element's, and wherever it is lower, the vacancy costs less by as much.", "The remaining notes are on the crystal's structure and ground state.", "Without a U, r²SCAN can turn an insulating sulfide or selenide with moments into a metal, as r²SCAN did GaV₄S₈ in our tests, though most such metals had no gap in HSE06 either."], "caution": "The crystal's structure or ground state is in some doubt; see the notes after the results.", "values": {"formation_energy_with_its_atom_put_in_its_element_eV": 1.57, "the_same_with_no_atom_moved_eV": 2.01, "element_as": "orthorhombic S₈ (space group Fddd)", "change_of_net_moment_muB": -0.5}, "structure": {"origin_choice": 2, "cell": {"a": 9.42}, "sites": [["Ni", "8a", 0.125, 0.125, 0.125], ["Ni", "16d", 0.5, 0.5, 0.5], ["S", "32e", 0.2582, 0.2582, 0.2582]], "relaxed_in": "r²SCAN", "starting_structure": "a measured one from the Crystallography Open Database"}, "ground_state": {"method": "r²SCAN", "program": "dft", "energy_above_hull_meV_per_atom": 0, "magnetic_order": "ferrimagnetic"}, "notes_on_the_results": {"notes": ["Relaxing moves the nearest atoms: 4 Ni by 0.07 to 0.43 Å outwards.", "A learned potential (PET-OMat) gave DFT its first guess, and found no other low minimum by pushing the atoms around this vacancy. From the undistorted crystal, DFT reached the same energy.", "The remaining notes are on the crystal's structure and ground state.", "DFT often gives a metal weak moments that the real one lacks, so this one's may not be real."]}, "run_times": {"this_property": ["The learned potential PET-OMat, relaxations of a supercell with a vacancy (55 atoms, 1 defect position): 35 s on 16 vCPUs (AMD EPYC).", "r²SCAN relaxation in a fixed cell, 3 runs (3×3×3 k-mesh, spin-polarised): from 57 s (55 atoms, 4 steps) to 90 s (55 atoms, 6 steps) on 16 vCPUs (AMD EPYC), summing to 3.4 min.", "r²SCAN single point, 3 runs (spin-polarised): from 11 s (14 atoms, 1,024 k-points) to 4.1 min (55 atoms, 256 k-points) on 16 vCPUs (AMD EPYC), summing to 5.0 min.", "r²SCAN single point (14 atoms, 108 k-points, spin-polarised): 10 s on 4 vCPUs (AMD EPYC).", "Together these used 2.4 vCPU-hours.", "Its runs, timed or not, include those on the perfect crystal, but not any shared ones behind its element's energy."]}}